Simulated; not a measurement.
{"formula": "Cs3ScNp2Se6", "space_group": "C2/m", "property": "band gap", "method": {"name": "HSE06, without phonons or spin–orbit coupling", "program": "dft", "known_error": "We have no test on such magnets, and in our tests on four magnetic dioxides of actinides HSE06 missed the measured gap by 0.3 eV on average."}, "notes": ["The least direct gap is taken within one spin.", "HSE06 with spin–orbit coupling isn't set up here for magnets.", "Spin–orbit coupling, which is left out, splits a partly filled f shell, and may change this gap markedly.", "Coordinates of k are in the reciprocal axes of the conventional cell.", "The remaining notes are on the crystal's structure and ground state.", "A partly filled 5f shell has several states in r²SCAN, and a calculation can end in one that is up to 0.1 eV per atom above the lowest, with another gap and another ranking of the magnetic orders.", "The ground state's moments on neptunium are the spins alone, without the orbital moments that spin–orbit coupling brings. The real moments on neptunium, and their order, may be quite different, or they may vanish.", "r²SCAN puts the filled 5f levels of neptunium too high and the empty ones too low, so the real gap may be much wider than r²SCAN's.", "The ground state's two gaps alone don't show whether spin–orbit coupling has inverted the bands.", "r²SCAN+rVV10 can choose the wrong magnetic order, or give one to a crystal that really has none."], "caution": "The crystal's structure or ground state is in some doubt; see the notes after the results.", "values": {"band_gap_eV": 1.41, "gap_type": "indirect", "valence_top_at": "Γ", "conduction_bottom_at": "zone-boundary point k = (0, 1, 0)", "least_direct_gap_eV": 1.66, "least_direct_gap_at": "zone-boundary point k = (0, 1, 0)", "band_gap_with_spin_orbit_eV": null}, "structure": {"cell": {"a": 7.343, "b": 12.715, "c": 8.636, "beta": 106.48}, "sites": [["Cs", "2a", 0, 0, 0], ["Cs", "4g", 0, 0.3296, 0], ["Sc", "2d", 0, 0.5, 0.5], ["Np", "4h", 0, 0.1663, 0.5], ["Se", "4i", 0.2471, 0, 0.6866], ["Se", "8j", 0.2191, 0.3424, 0.6846]], "relaxed_in": "r²SCAN+rVV10", "starting_structure": "a calculated one from the Alexandria database"}, "ground_state": {"method": "r²SCAN+rVV10", "program": "dft", "energy_above_hull_meV_per_atom": 14, "band_gap_eV": 0.5, "band_gap_with_spin_orbit_eV": 0.32, "magnetic_order": "ferromagnetic", "kind_of_order_is_decided_in_this_method": false}, "notes_on_the_results": {"notes": ["Both edges belong to the majority spin.", "The remaining notes are on the crystal's structure and ground state.", "The magnetic order is undecided, since the lowest states are too close to rank with confidence.", "The gap depends on the order: in r²SCAN+rVV10 and on the same k-points, another state, with opposed spins and no net moment, has a gap that is 0.12 eV wider."]}, "run_times": {"this_property": ["HSE06 single point with band energies, 2 runs (12 atoms, 3×3×3 k-mesh, bands at 8 k-points, spin-polarised): 8.7 to 18 min each on 16 vCPUs (Intel Xeon).", "PBEsol+U single point, 2 runs (12 atoms, 8 k-points, spin-polarised): 16 s to 3.0 min each on 4 vCPUs (Intel Xeon).", "PBEsol+U search for the lowest filling of the orbitals (12 atoms, 8 k-points, spin-polarised, light settings): 55 s on 4 vCPUs (Intel Xeon).", "Together these used 7.4 vCPU-hours."]}}